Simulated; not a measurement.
{"formula": "SbO(PO4)", "space_group": "P2_12_12_1", "property": "refractive index and optical absorption", "method": {"name": "r²SCAN by independent particles, moved to HSE06's gap, without excitons, local fields, phonons or spin–orbit coupling", "program": "dft", "known_error": "In our tests on 54 crystals with direct gaps over 1.2 eV, it missed the refractive index measured below the gap by 3% on average, while Abbe numbers were about a quarter too high, and absorption near the edge was often only half the measured."}, "notes": ["If p, d or f levels of Sb form a band edge, spin–orbit coupling mixes them, which can brighten a weak or forbidden transition, though not one that parity forbids, and can shrink the spread between polarisations.", "The remaining notes are on the crystal's structure and ground state.", "The gap in r²SCAN is typically 20 to 30% too narrow, by our tests."], "caution": "The crystal's structure or ground state is in some doubt; see the notes after the results.", "structure": {"cell": {"a": 4.829, "b": 8.578, "c": 8.983}, "sites": [["Sb", "4a", 0.1195, 0.1479, 0.3976], ["P", "4a", 0.1084, 0.5337, 0.7854], ["O", "4a", 0.0511, 0.5044, 0.9523], ["O", "4a", 0.0837, 0.8261, 0.0368], ["O", "4a", 0.1607, 0.0201, 0.806], ["O", "4a", 0.1791, 0.5914, 0.2428], ["O", "4a", 0.2114, 0.7005, 0.7527]], "relaxed_in": "r²SCAN", "starting_structure": "a guess, made by putting other elements into another crystal's structure, and relaxing or resizing it with learned potentials"}, "values": {"refractive_index_at_long_wavelengths": 1.67, "electronic_permittivity": 2.8, "refractive_index_at_589_nm": 1.69, "refractive_index_at_589_nm_by_polarisation": {"along a": 1.7, "along b": 1.7, "along c": 1.69}, "birefringence_at_long_wavelengths": 0.011, "birefringence_at_589_nm": 0.012, "abbe_number": 53, "onset_of_direct_absorption_at_1_per_μm_eV": 5.26, "onset_above_band_gap_eV": 0.61, "onset_of_direct_absorption_at_10_per_μm_eV": 6.14, "direct_absorption_at_589_nm_per_μm": 0, "efficiency_of_an_ideal_solar_cell_0.5_μm_thick_by_direct_absorption_percent": 0.0}, "ground_state": {"method": "r²SCAN", "program": "dft", "energy_above_hull_meV_per_atom": 13, "magnetic_order": "none"}, "notes_on_the_results": {"notes": ["Every transition is moved up by 1.15 eV, which makes the least direct gap 4.65 eV, as in HSE06. That is also its band gap.", "The transition across r²SCAN's least direct gap, at Γ, is weak: its Kane energy 2|p|²/m is 0.20 eV, as a mean over polarisations (0.59 along a, 0.00 along b and 0.00 along c). The first transition at that point whose mean Kane energy is 1 eV or more lies 1.98 eV higher.", "Direct absorption that is under 1 per μm, but can still matter in a thick piece, begins at the least direct gap of 4.65 eV.", "Some polarisation reaches 1 per μm at 4.84 eV, and at 5.35 eV all of them do, a spread of 0.51 eV. By axis, it is first reached at 4.84 eV along a, 5.35 eV along b and 5.26 eV along c.", "Up to 12 eV, the mean ε₂, smoothed by 0.1 eV, has peaks of 1.5 at 6.7 eV and 0.74 at 9.1 eV.", "The onsets share the error of HSE06's gap. In our tests on crystals other than halides to which it gave 4 to 6 eV, HSE06 missed 14 measured band gaps by 0.4 eV on average, nearly always too narrow, and 28 edges of absorption by as much, either way.", "The remaining notes are on the crystal's structure and ground state.", "The crystal lies 13 meV per atom above another structure of this formula, a measured one (COD 1530584) in space group C2/c."]}, "run_times": {"this_property": ["HSE06 single point (28 atoms, 16 k-points): 23 s on 16 vCPUs (AMD EPYC).", "r²SCAN single point with independent-particle optics (28 atoms, 54 k-points, 181 bands, k·p interpolation between the k-points): 2.3 min on 4 vCPUs (AMD EPYC).", "r²SCAN single point with independent-particle optics (28 atoms, 54 k-points, 1 k-point for the optics, 48 empty bands): 58 s on 4 vCPUs (AMD EPYC).", "Together these used 19 vCPU-minutes."]}}